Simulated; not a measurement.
{"formula": "Ni2GaS3", "space_group": "Cc", "property": "magnetic moments under pressure", "method": {"name": "r²SCAN, from cells of slightly less and more volume with the shape and atoms relaxed, at 0 K", "program": "dft", "known_error": "In our tests of r²SCAN on three strongly magnetic metals, the net moment's fall with pressure was within 12% of the measured one in two of them, but three times too small in YFe₂, and in 29 crystals whose d ln m/d ln V was 1 or more, another meta-GGA found no magnetic order in half, and typically differed by a factor of two in the rest."}, "notes": ["The remaining notes are on the crystal's structure and ground state.", "r²SCAN can give a metal moments that are too large, or that the real one lacks, and can choose the wrong order."], "caution": "The crystal's structure or ground state is in some doubt; see the notes after the results.", "structure": {"cell": {"a": 6.444, "b": 11.017, "c": 6.396, "beta": 110.64}, "sites": [["Ni", "4a", 0.0186, 0.0814, 0.035], ["Ni", "4a", 0, 0.2407, 0.5], ["Ga", "4a", 0.024, 0.4131, 0.0195], ["S", "4a", 0.3941, 0.0878, 0.1319], ["S", "4a", 0.374, 0.2519, 0.6261], ["S", "4a", 0.4006, 0.4166, 0.1614]], "relaxed_in": "r²SCAN", "starting_structure": "a calculated one from the Open Quantum Materials Database"}, "values": {"log_moment_slope_with_log_volume": 1.24, "hydrostatic_bulk_modulus_GPa": 76.4}, "ground_state": {"method": "r²SCAN", "program": "dft", "energy_above_hull_meV_per_atom": 48, "magnetic_order": "antiferromagnetic"}, "notes_on_the_results": {"notes": ["With 2% less and more volume (steps of 0.02 in ln V), and the shape and atoms relaxed, in the same magnetic order, the pressure changes by +1.59 and −1.47 GPa, which is a bulk modulus of 76.4 GPa. Each 1% of volume changes a by 0.32%, b by 0.32% and c by 0.35%, and the angles too.", "The integral of the spin density's size, which is 0.42 μB per atom, changes by −2.64% when squeezed and by +2.31% when stretched, so d ln m/d ln V is 1.24.", "The remaining notes are on the crystal's structure and ground state.", "The ground state's bands, in r²SCAN, touch or overlap only slightly, and that functional can close a real gap."]}, "run_times": {"this_property": ["r²SCAN relaxation in a fixed cell, 9 runs (12 atoms, 8×8×8 k-mesh, spin-polarised): from 3.0 min (3 steps) to 5.0 min (5 steps) on 16 vCPUs (AMD EPYC), summing to 35 min."]}}